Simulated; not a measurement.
{"material": "amorphous HfSiO₄", "defect": "interstitial K", "method": "These results are calculated by density functional theory, in the hybrid HSE06 unless a key names another functional. The film is modelled by 6 periodic cells, with no surface, which were chosen from 8 for a low energy, a wide gap and few dangling bonds. First the learned potential PET-MAD-S 1.6 quenched them from the melt at about 70 K/ps, with springs to keep hot anions from pairing. r²SCAN then aged each by keeping whichever of over 100 local disturbances lowered it, and r²SCAN+rVV10 relaxed it to zero stress. Plain r²SCAN then relaxed its atoms once more. Each site is a random hollow of a cell. The film only relaxes about the defect, and isn't melted or annealed with it, so an impurity that was there during growth may be bonded otherwise. The search can move the defect by a bond or more, and to another place at each charge. Our plane-wave PAW DFT code relaxed each charge at fixed volume and spin, first in r²SCAN (500 eV) from distorted starts and from the neighbouring charges' structures, and then in HSE06 (450 eV) from the best of those, at Γ. Spin–orbit coupling and zero-point motion are left out. Charged cells have Kumagai and Oba's correction, and vertical levels that of Gake et al., both in our own code, with the film's dielectric constants from perturbation theory in r²SCAN, at Γ in one to three of its cells.", "known_error": "In our tests, mostly on vacancies, H and main-group guests in oxides and nitrides, a site's thermodynamic level in HSE06 moved by 0.05 eV in VASP at the same structures (root mean square), by 0.2 in a cell four times as large, and by 0.2 with 60% more starts, which moved a mean of six sites by 0.1. Most hardly moved, and a few by 1 eV or more. Those starts moved HSE06's vertical levels by 0.4 eV, and formation energies in both HSE06 and r²SCAN by 0.2, apart from two sites in Si₃N₄. Where we compared them, HSE06's gaps of such cells lay from about 1.5 eV under measured ones (SiO₂ and AlN) to about 1 over (Nb₂O₅), so whether a level near an edge is in a real film's gap isn't settled.", "check_against_measurements": "In HSE06, eleven vertical levels in amorphous oxides were 0.9 eV from measured absorption, photoemission and detrapping energies (root mean square), which misses our bar of 0.6, though an absorption also has the attraction that these leave out. The error in a change was 1.2 eV, against 2.1 for predicting none. HSE06's thermodynamic levels in two silicate glasses failed against redox potentials in melts: under 80% of pairs were in order, and changes were worse than predicting none. A melt compensates each charge and these cells don't, and the errors follow the defect's charge, by about 1 eV for each unit.", "definitions": "A level is the Fermi level at which two relaxed charges are equal in energy, whatever barrier lies between them. A vertical level keeps the atoms of its first charge, and has no attraction between electron and hole. Each method's edges are its own highest filled and lowest empty levels of the same cell with nothing added. They can be tail states, and they and the film's own traps can lie on the miscoordinated atoms that a fast quench leaves. U is the level at which a charge gains an electron less that at which it loses one. It is given only at sites where every carrier is on or beside the defect, and the spin on the K changes in both steps with no bond between anions made or broken, so its mean needn't be the difference of the mean levels. A carrier counts as spread if under about half of it lies in a sphere of 15 atoms' volume. So small a cell can't hold a shallow, hydrogen-like state. A state with no unpaired electron is spin-restricted. Each method has its own state of each charge, which is the lowest that it found, except that one with a spread carrier has to be 0.7 eV lower to count, and one with a carrier trapped elsewhere 0.5 eV. Charges that weren't tried can be lower, as the film itself can trap further carriers. A bond is any contact within 0.45 Å of the covalent radii's sum that no third atom bridges at over 80°. Formation energies have the Fermi level at the method's own valence edge, and exchange atoms with bcc K. They leave out what the glass itself gained, where undoing the defect shows a gain. If the K held all the change, its formal valence would be the charge. An atom's spin or share is that in its Voronoi cell.", "charges_tried": ["+1", "0"], "site": "2 of 6", "place_angstrom": [5.74, 1.61, 7.33], "the_host_cells_atoms_by_number_of_bonds_in_r2scan": {"Hf": {"5": 3, "6": 8, "7": 5, "8": 2}, "O": {"2": 35, "3": 32, "4": 5}, "Si": {"4": 18}}, "structure_before_relaxing_made_from_the_r2scan_host": {"lattice_angstrom": [[11.216, -0.168, -0.146], [-0.168, 11.274, -0.493], [-0.139, -0.49, 11.715]], "positions_angstrom": {"Hf1": [1.93, 1.25, 8.39], "Hf2": [2.91, 9.06, 1.54], "Hf3": [10.09, 8.39, 4.92], "Hf4": [0.16, 4.84, 1.02], "Hf5": [9.53, 5.81, 10.0], "Hf6": [2.87, 10.13, 9.76], "Hf7": [6.29, 4.38, 2.33], "Hf8": [3.73, 6.86, 9.02], "Hf9": [10.75, 9.46, 1.72], "Hf10": [5.75, 0.67, 1.84], "Hf11": [1.45, 8.65, 7.02], "Hf12": [9.83, 2.53, 3.53], "Hf13": [9.43, 9.12, 8.58], "Hf14": [6.83, 5.53, 8.17], "Hf15": [1.08, 7.36, 10.75], "Hf16": [6.08, 7.21, 0.32], "Hf17": [0.97, 0.13, 5.03], "Hf18": [6.47, 8.53, 9.3], "O19": [9.74, 5.62, 2.14], "O20": [7.27, 0.01, 6.18], "O21": [1.06, 9.47, 5.3], "O22": [1.35, 10.7, 2.19], "O23": [5.61, 6.73, 10.04], "O24": [9.31, 8.12, 2.23], "O25": [11.22, 6.27, -0.28], "O26": [7.49, 9.39, 7.6], "O27": [4.58, 8.04, 1.12], "O28": [2.6, 1.83, 1.89], "O29": [9.45, 2.21, 8.17], "O30": [4.78, 4.81, 3.42], "O31": [7.71, 4.03, 3.76], "O32": [6.89, 4.81, 6.34], "O33": [3.09, 2.79, 7.92], "O34": [0.94, 1.02, 6.74], "O35": [7.64, 3.45, 0.33], "O36": [2.51, 5.75, 4.5], "O37": [10.19, -0.3, 8.95], "O38": [7.93, 9.89, 9.94], "O39": [8.47, 1.25, 4.09], "O40": [7.17, 4.47, 9.86], "O41": [9.7, 3.88, 11.03], "O42": [3.83, 0.64, 9.33], "O43": [7.16, 6.43, 2.04], "O44": [5.62, 9.14, 5.75], "O45": [0.48, 1.97, 9.48], "O46": [6.55, 2.37, 5.43], "O47": [9.89, 2.95, 1.48], "O48": [4.76, 4.96, 8.35], "O49": [11.25, 4.01, 7.08], "O50": [0.69, 6.78, 6.68], "O51": [2.0, 0.77, -0.49], "O52": [8.05, 7.11, 8.97], "O53": [5.71, 2.35, 10.27], "O54": [11.26, 1.35, 3.76], "O55": [1.95, -0.84, 8.53], "O56": [7.51, 0.28, 1.08], "O57": [3.42, 7.96, 6.87], "O58": [9.55, 10.2, 0.39], "O59": [0.28, 7.05, 3.86], "O60": [8.51, 6.8, -0.02], "O61": [8.97, 4.82, 8.13], "O62": [2.76, 0.8, 4.42], "O63": [4.92, 6.66, 5.15], "O64": [4.0, 4.26, 5.93], "O65": [10.4, 7.92, 9.88], "O66": [4.52, 8.95, 9.31], "O67": [2.79, 6.28, 10.58], "O68": [2.41, 8.95, 11.32], "O69": [0.91, 8.43, 1.08], "O70": [9.02, 3.35, 5.86], "O71": [3.8, 10.9, 1.83], "O72": [0.2, 5.91, 9.16], "O73": [5.77, 7.29, 7.58], "O74": [6.1, 0.27, 3.76], "O75": [1.98, 8.13, 9.0], "O76": [10.45, 9.96, 3.64], "O77": [1.57, 5.7, 2.08], "O78": [9.32, 1.36, 10.7], "O79": [4.89, 0.57, -0.14], "O80": [2.42, 5.34, 7.86], "O81": [9.3, 6.49, 4.73], "O82": [10.82, 4.25, 3.93], "O83": [3.54, 2.85, -0.38], "O84": [6.97, 9.04, -0.13], "O85": [8.25, 8.99, 5.14], "O86": [5.72, 2.57, 1.97], "O87": [-0.79, 8.85, 7.06], "O88": [5.74, 5.06, 0.31], "O89": [2.63, 7.98, 3.17], "O90": [1.11, 3.29, 0.37], "Si91": [7.08, 0.92, 4.85], "Si92": [2.23, 2.15, 0.32], "Si93": [10.29, 5.73, 3.76], "Si94": [9.19, 3.06, 0.0], "Si95": [7.47, 3.69, 5.36], "Si96": [4.91, 7.8, 6.26], "Si97": [8.21, -0.95, 0.35], "Si98": [8.7, 6.79, 1.59], "Si99": [3.6, 4.21, 7.48], "Si100": [6.42, 3.61, 10.97], "Si101": [4.05, 5.35, 4.75], "Si102": [7.13, 9.71, 6.02], "Si103": [10.17, 1.27, 9.29], "Si104": [1.81, 6.64, 3.36], "Si105": [4.61, 1.87, -1.09], "Si106": [2.7, 0.56, 2.85], "Si107": [0.77, 5.55, 7.69], "Si108": [9.69, 3.58, 7.34], "K109": [5.74, 1.61, 7.33]}}, "gap_in_hse06_ev": 6.01, "gap_in_r2scan_ev": 4.84, "levels": [{"charges": "+1/0", "above_valence_edge_in_hse06_ev": 5.43, "below_conduction_edge_in_hse06_ev": 0.58, "above_valence_edge_in_r2scan_ev": 4.55, "notes_on_hse06": ["Here a carrier lies mainly on the film's atoms beyond the defect's first neighbours at charge 0, in a trap that the film has anyway or that the defect made."]}], "states_in_hse06": [{"charge": "+1", "unpaired_electrons": 0, "lowest_of_the_charges_tried_at_fermi_levels": "below 5.43 eV", "formation_energy_in_r2scan_ev": -4.97, "correction_included_in_hse06_ev": 0.41, "bonds_of_the_added_K": "O at 2.58, O at 2.63, O at 2.67, O at 2.73, O at 2.91 Å", "unpaired_electrons_tried_in_either_method": [0], "starts": {"HSE06": 2, "r²SCAN": 8}, "largest_force_ev_per_angstrom": 0.019, "relaxed_positions_of_atoms_that_moved_over_0.15_angstrom": {"O51": [2.0, 0.88, -0.66], "K109": [5.78, 1.52, 7.72]}}, {"charge": "0", "unpaired_electrons": 1, "carriers": "some trapped elsewhere in the film", "lowest_of_the_charges_tried_at_fermi_levels": "above 5.43 eV", "formation_energy_in_r2scan_ev": -0.42, "bonds_of_the_added_K": "O at 2.58, O at 2.63, O at 2.81, O at 2.99, O at 3.02, O at 3.07 Å", "atoms_with_most_spin": [{"atom": "Hf18", "spin": 0.32, "from_the_added_atom_angstrom": 4.1, "bonds": "O at 2.08, O at 2.13, O at 2.16, O at 2.16, O at 2.19, O at 2.26, O at 2.28 Å"}, {"atom": "Hf13", "spin": 0.29, "from_the_added_atom_angstrom": 4.3, "bonds": "O at 2.00, O at 2.05, O at 2.07, O at 2.17, O at 2.21, O at 2.43 Å"}], "unpaired_electrons_tried_in_either_method": [1], "starts": {"HSE06": 3, "r²SCAN": 15}, "largest_force_ev_per_angstrom": 0.033, "relaxed_positions_of_atoms_that_moved_over_0.15_angstrom": {"O20": [7.33, -0.1, 6.06], "O28": [2.46, 1.76, 1.8], "O38": [7.94, 10.04, 9.98], "O46": [6.62, 2.29, 5.56], "O51": [2.01, 0.91, -0.73], "O85": [8.29, 8.84, 5.15], "K109": [6.82, 1.07, 8.31]}}]}